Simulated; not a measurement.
{"formula": "HfNi4Pd", "space_group": "F-43m", "property": "magnetic ordering temperature, exchange couplings and magnons", "method": {"name": "r²SCAN linear response, with a classical Monte Carlo", "program": "The DFT code and UppASD 6.0.2"}, "notes": ["The spins are turned slightly, with all the electrons free to relax, and the energy is mapped on E = −Σ J e·e over pairs of unit vectors, so a positive J favours parallel spins.", "The Curie–Weiss temperature is much rougher than an ordering temperature, and can have the wrong sign where couplings compete.", "A coupling's neighbours are the number of such pairs that an atom of its first site has, on average.", "The values leave out spin–orbit coupling."], "caution": "Some of these results are doubtful; see the notes after them.", "structure": {"cell": {"a": 6.709}, "sites": [["Hf", "4a", 0, 0, 0], ["Ni", "16e", 0.6243, 0.6243, 0.6243], ["Pd", "4c", 0.25, 0.25, 0.25]], "relaxed_in": "r²SCAN", "starting_structure": "a calculated one from the Open Quantum Materials Database"}, "values": {"curie_temperature_K": 120, "mean_field_temperature_K": 182, "curie_weiss_temperature_K": 182, "model_keeps_the_order": true, "magnon_bandwidth_meV": 479, "mean_spins_with_what_they_induce_μB": {"Ni": 0.3}, "chief_couplings": [{"pair": "Ni–Ni", "distance_Å": 2.36, "neighbours": 3, "J_meV": 8.8}, {"pair": "Ni–Ni", "distance_Å": 2.38, "neighbours": 3, "J_meV": 5.0}, {"pair": "Ni–Ni", "distance_Å": 4.11, "neighbours": 12, "J_meV": 0.8}, {"pair": "Ni–Ni", "distance_Å": 4.74, "neighbours": 6, "J_meV": -1.1}, {"pair": "Ni–Ni", "distance_Å": 4.74, "neighbours": 6, "J_meV": 0.0}, {"pair": "Ni–Ni", "distance_Å": 6.27, "neighbours": 12, "J_meV": 0.37}, {"pair": "Ni–Ni", "distance_Å": 7.12, "neighbours": 6, "J_meV": -0.6}, {"pair": "Ni–Ni", "distance_Å": 7.12, "neighbours": 6, "J_meV": 0.4}, {"pair": "Ni–Ni", "distance_Å": 7.12, "neighbours": 6, "J_meV": -0.1}]}, "ground_state": {"method": "r²SCAN", "program": "dft", "energy_above_hull_meV_per_atom": 0, "magnetic_order": "ferromagnetic"}, "notes_on_the_results": {"notes": ["In this calculation it is a metal. The moment on Hf (0.13 μB) counts as induced, and not as a spin. Induced moments are by Hirshfeld's partitioning.", "All of one atom's couplings add up to: Ni +47.1 meV. The model fades them out between 12 and 24 Å, and each sum is of the faded ones, though the chief couplings are given whole.", "In the model this order is stable against every small turn, so no spiral, canting or other order lies lower.", "Moments this small change their size as they turn, which the model leaves out, so the temperatures may be wrong by a factor of two or more.", "The magnons are from linear spin-wave theory without anisotropy, and the stiffness D of ħω = Dq² is 117 meV Å². That is an exchange stiffness A of 0.75 pJ/m. But the long waves depend too much on distant couplings for that to be given as a value. The higher magnons would be broadened by the electrons' spin flips. The model holds these small moments at a fixed size, so its magnons may be far off.", "The response is on a k-mesh of 1,331 points, with a smearing of 0.1 eV.", "A metal's distant couplings converge slowly. In our test on 142 metals of up to 16 atoms, by the force theorem, a k-mesh 1.5 times as fine, with the couplings faded out by 36 Å, changed the mean-field temperature by a median 1%. It changed those stiffnesses and magnon speeds that we would give as values by a median 3%, and one in ten by over 14%, and it reversed the order's stability against small turns in 9 of the metals.", "The remaining notes are on the crystal's structure and ground state.", "DFT often gives a metal weak moments that the real one lacks, so this one's may not be real."]}, "run_times": {"this_property": ["r²SCAN single point (6 atoms, 6×6×6 k-mesh, spin-polarised, light settings): 8 s on 4 vCPUs (AMD EPYC).", "r²SCAN single point with exchange couplings (6 atoms, 11×11×11 k-mesh, spin-polarised): 15 min on 8 vCPUs (Intel Xeon).", "UppASD, classical Heisenberg Monte Carlo temperature scan with the model's ground state and spin waves (4 spins and 6,080 couplings per cell, supercells of some thousands of spins): 11 min on 4 vCPUs (AMD EPYC).", "Together these used 2.7 vCPU-hours."]}}